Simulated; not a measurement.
{"formula": "Ba2Zn3In4Ge", "space_group": "P-4m2", "property": "orbital make-up of the electronic states", "method": {"name": "r²SCAN, with Löwdin's projections of the states", "program": "our DFT code", "known_error": "In our tests on 61 crystals, our DFT code and VASP agreed within 0.05 eV on a centre and 1 point on a share nine times in ten, but another choice of orbitals often changes a share by 10 to 60% of itself, and typically moves a centre by 0.1 eV, or by 0.3 for an early metal's d and 0.7 for a metal's p."}, "notes": ["Our DFT code projects the states on free atoms' orbitals, made orthogonal by Löwdin's method, and our own script averages over energy, so counts and shares are approximate.", "A shell's centre is the mean energy of the middle 80% of its filled states, over all its element's atoms, and its marks are the means around their 10% and 90% points. Its count includes its share of the bonds, so a formally empty shell has one too.", "In our tests against measurement (in arXiv:1505.05245 and arXiv:2007.11150), r²SCAN put the d states of Zn and Cd 1.6 to 3.2 eV too high.", "Energies are from the Fermi level, and states are counted down to −17 eV. A shell may have gaps between its marks, so its centre is a mean and needn't be a level. Weight in a distant band can pull a mark far out, and the centre too.", "Densities of states are of both spins, and are converged to about 5%, except beside narrow peaks and in dips. Those at the Fermi level are averaged over about 0.1 eV, so beside a steep edge they take in its tail.", "The rest of the states lies in shells that aren't named, such as most elements' outer s, or in no orbital, as between the atoms. Most metals' empty p shells aren't projected on, so their neighbours' counts and shares take in part of that weight.", "The empty d shell of Ba is projected on for the shares, and not for the counts.", "The d shell of Ba is wide enough to take in part of the neighbours' states, so its weight at the Fermi level can be too high.", "These states are calculated without spin–orbit coupling, which would split Ba 5p and In 5p."], "values": {"filled_shells": {"Ba 5p": {"electrons_per_atom": 6.0, "centre_eV": -13.76, "lower_mark_eV": -13.9, "upper_mark_eV": -13.3}, "Zn 3d": {"electrons_per_atom": 10.0, "centre_eV": -7.4, "lower_mark_eV": -7.6, "upper_mark_eV": -7.3}, "In 5s": {"electrons_per_atom": 1.4, "centre_eV": -5.4, "lower_mark_eV": -8.5, "upper_mark_eV": -2.0}, "In 5p": {"electrons_per_atom": 2.7, "centre_eV": -2.47, "lower_mark_eV": -7.5, "upper_mark_eV": -0.5}, "Ge 4s": {"electrons_per_atom": 1.5, "centre_eV": -8.29, "lower_mark_eV": -10.1, "upper_mark_eV": -3.4}, "Ge 4p": {"electrons_per_atom": 3.1, "centre_eV": -2.94, "lower_mark_eV": -6.8, "upper_mark_eV": -0.7}}, "states_at_the_fermi_level_per_eV_per_atom": 0.33, "mean_states_per_eV_per_atom_in_ranges_from_the_fermi_level": {"−1.5 to 0 eV": 0.48, "−0.3 to 0 eV": 0.39, "0 to 0.3 eV": 0.36, "0 to 1.5 eV": 0.3}, "shares_at_the_fermi_level_percent": {"In 5p": 49, "Ba 5d": 24, "Ge 4p": 6, "In 5s": 5, "Ge 4s": 2, "Zn 3d": 1, "the rest": 13}, "states_at_the_fermi_level_per_eV_per_atom_of_its_element": {"Ba 5d": 0.4, "Zn 3d": 0.007, "In 5s": 0.044, "In 5p": 0.4, "Ge 4s": 0.064, "Ge 4p": 0.21}}, "structure": {"cell": {"a": 4.736, "c": 11.484}, "sites": [["Ba", "2g", 0, 0.5, 0.2422], ["Zn", "1a", 0, 0, 0], ["Zn", "2g", 0, 0.5, 0.6342], ["In", "1c", 0.5, 0.5, 0.5], ["In", "1d", 0, 0, 0.5], ["In", "2g", 0, 0.5, 0.8705], ["Ge", "1b", 0.5, 0.5, 0]], "relaxed_in": "r²SCAN", "starting_structure": "a calculated one from the Alexandria database"}, "ground_state": {"method": "r²SCAN", "program": "our DFT code", "energy_above_hull_meV_per_atom": 54, "magnetic_order": "none"}, "notes_on_the_results": {"notes": ["Within 1.5 eV of the Fermi level the density of states, per eV and atom and averaged over about 0.1 eV, is highest (0.68) at −1.00 eV. It stays above half of that from −2.93 to −0.08 eV, which reaches beyond those 1.5 eV. Within 1.5 eV of the Fermi level it is lowest (0.17) at +1.10 eV."]}, "run_times": {"this_property": ["Our DFT code, r²SCAN single point with density of states, 2 runs (10 atoms, 192 k-points, 1,176-point k-mesh for the density of states): 35 to 39 s each on 16 vCPUs (AMD EPYC).", "Of these, the runs added for the analysis of the shells (methods run: r²SCAN) used 9.3 vCPU-minutes.", "Of these, the runs added for the analysis of the Fermi level (methods run: r²SCAN) used 10 vCPU-minutes.", "A calculation may also rest on runs that weren't added for it."]}}